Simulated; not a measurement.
{"formula": "Au2SbSe", "space_group": "Cm", "property": "relaxed structure and formation energy", "method": {"name": "r²SCAN", "program": "dft", "known_error": "On compounds other than oxides and halides in our tests, it missed measured formation enthalpies by 0.06 eV per atom and volumes by 1.6% on average. Its competing phases and elements may have used any of our builds. Put on one zero, their energies agreed within 0.13 meV per atom in nine of ten, but about one magnetic run in fifty ended in another state."}, "notes": ["A learned potential took the relaxation's first steps, and DFT finished it. No distortion of lower symmetry was looked for, except any that an order of spins or orbitals brings, so the crystal may be unstable against one.", "The values with spin–orbit coupling rest on a further run, with no atom moved. All the others leave it out.", "The hull is built from a list of measured and predicted phases of these elements, in the same method. Most of those were relaxed by a learned potential and then loosely by DFT, which in a few left the potential's cell as it was.", "In our tests the cohesive energies of 22 transition metals missed by 0.4 eV per atom on average, and a compound carries its elements' errors in proportion.", "The states at the Fermi level are averaged over about 0.1 eV.", "A label such as Au1 counts that element's sites, in the structure's order.", "The formation energy is relative to fcc Au, rhombohedral Sb and trigonal Se.", "Our list of phases has no other structure of this formula, so none was compared."], "values": {"formation_energy_eV_per_atom": -0.045, "energy_above_hull_meV_per_atom": 94, "cohesive_energy_eV_per_atom": 3.02, "band_gap_eV": 0.0, "states_at_fermi_level_per_eV_per_atom": 0.27, "unenhanced_sommerfeld_coefficient_mJ_per_K2_per_mol_of_atoms": 0.64, "density_g_per_cm3": 10.19, "volume_Å3_per_atom": 24.23, "magnetic_order": "none", "formation_energy_with_spin_orbit_eV_per_atom": -0.044, "band_gap_with_spin_orbit_eV": 0.0, "states_at_fermi_level_with_spin_orbit_per_eV_per_atom": 0.26, "dimensions_of_bonding": 3, "is_polar": true, "nearest_neighbours_Å": {"Au–Se": 2.57, "Au–Sb": 2.64, "Sb–Se": 2.64}, "neighbours": {"Au1": "3 Se (2 at 2.57 and 1 at 3.43 Å), 3 Au (2 at 2.70 and 1 at 3.25 Å) and 1 Sb at 3.35 Å", "Au2": "3 Sb (2 at 2.64 and 1 at 3.15 Å), 3 Au (2 at 2.70 and 1 at 3.25 Å) and 1 Se at 3.23 Å", "Sb": "1 Se at 2.64 Å and 3 Au (2 at 2.64 and 1 at 3.15 Å) [2 more Se at 3.59 Å]", "Se": "4 Au (2 at 2.57, 1 at 3.23 and 1 at 3.43 Å) and 1 Sb at 2.64 Å [SeAu₂Sb trigonal pyramid]"}, "lowest_mixture_of_other_formulas": [{"formula": "AuSbSe", "space_group": "C2/c", "share_of_atoms": 0.75, "formation_energy_eV_per_atom": -0.186, "structure_is_by_analogy": true}, {"formula": "Au", "share_of_atoms": 0.25}], "energy_above_that_mixture_meV_per_atom": 94}, "structure": {"cell": {"a": 7.913, "b": 4.163, "c": 6.551, "beta": 116.07}, "sites": [["Au", "2a", 0, 0, 0], ["Au", "2a", 0.2857, 0, 0.7647], ["Sb", "2a", 0.5752, 0, 0.5538], ["Se", "2a", 0.6786, 0, 0.221]], "relaxed_in": "r²SCAN", "before_relaxation": {"source": "a calculated one from the Alexandria database", "space_group": "Cm", "cell": {"a": 7.796, "b": 4.194, "c": 6.668, "beta": 116.33}, "sites": [["Au", "2a", 0, 0, 0], ["Au", "2a", 0.2758, 0, 0.7625], ["Sb", "2a", 0.5591, 0, 0.5462], ["Se", "2a", 0.6807, 0, 0.2253]]}}, "notes_on_the_results": {"notes": ["Through its 3 Se, Au1 shares corners with 9 Au (Au–Se–Au 54 to 108°). Through its 1 Se, Au2 shares corners with 3 Au (Au–Se–Au 54 to 102°). That count leaves out Sb.", "No lower state came from starting with parallel spins."]}, "run_times": {"relaxation_and_ground_state": ["The learned potential PET-MAD, first guess at the structure, which DFT may not use (4 atoms): 10 s on 4 vCPUs (AMD EPYC).", "r²SCAN single point, 4 runs (4 atoms): from 14 s (98 k-points, spin-polarised) to 22 s (384 k-points, spin-polarised, light settings) on 4 vCPUs (Intel Xeon), summing to 72 s.", "r²SCAN relaxation, 2 runs (4 atoms): 15 s (405 k-points, 8 steps) and 37 s (2,304 k-points, 7 steps) on 16 vCPUs (AMD EPYC).", "r²SCAN single point with band energies (4 atoms, 500 k-points, bands at 636 k-points): 12 s on 16 vCPUs (AMD EPYC).", "r²SCAN single point with density of states (4 atoms, 1,568 k-points): 21 s on 16 vCPUs (AMD EPYC).", "r²SCAN+SOC single point with density of states (4 atoms, 1,568 k-points): 54 s on 16 vCPUs (AMD EPYC).", "Together these used 43 vCPU-minutes."]}}